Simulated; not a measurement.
{"material": "amorphous Hf₄₅Ba₂₉Al₁₉Ta₇ oxide", "family": "amorphous high-κ oxides", "design": {"base": "Hf", "second": "Ba", "second_percent": 29, "third": "Ta", "third_percent": 7, "fourth": "Al", "fourth_percent": 19, "nitrogen": 0}, "nominal_atomic_percent": {"Al": 7.17, "Ba": 10.94, "Hf": 16.98, "O": 62.26, "Ta": 2.64}, "method": "One cell of this glass, which learned potentials quenched from the melt and DFT then relaxed. One cell's values scatter about the glass's. Springs kept the hot anions from pairing. So fast a quench leaves more disorder than a real glass has, and the composition may really crystallise or unmix. VASP then calculated the cells in r²SCAN+rVV10 at one k-point, without spin. A cell counts as relaxed if no force is over 0.15 eV/Å. A learned potential proposes how the ions follow a strain or a field, and directions in which it slides are pinned. That can leave one cell's modulus a fifth too high. The moduli are Voigt's averages, an upper bound. Neighbours are counted within 1.32 times the cation's usual distance to its three nearest anions, and their means are over the cations. The mean bond length averages each kind of bond's median. The formation energy is from the elements' crystals and molecules, whose runs had their own cutoff and k-meshes, with no correction. The electrons' responses are plain r²SCAN's. The spectrum is of independent electrons on a finer mesh, with the empty bands raised by HSE06's shift. Tauc's line is fitted where α is 30,000 to 200,000 per cm, and no gap is given where it ends well below the cells' lowest transitions. The index is at 633 nm, from ε∞ in a finite field, with that spectrum's dispersion.", "check_against_measurements": {"summary": "Against measurements on dense films and bulk glasses of oxides and oxynitrides, this method's mean error, and its root-mean-square error in a change, were: density 1% low and 5% (45 cases); Young's modulus 18% low and 21% (29 cases); index 1% high and 3% (34 cases); dielectric constant κ 3% low and 37% (76 cases); Tauc gap 13% low and 23% (31 cases, and 1 with no value). Over amorphous materials of all sorts, they were 1% high and 2% for 50 bond lengths, and 1% high and 13% for 53 coordination numbers. No formation energy or thermal conductivity was compared.", "properties": {"density": {"bar": "met", "least_change_taken_as_resolved": "12%"}, "Young's modulus": {"bar": "missed, with an error in a change of 21% (23% among films), against a bar of 11% and 64% for predicting no change", "least_change_taken_as_resolved": "26%"}, "refractive index": {"bar": "missed, with an error in a change of 4.1% among films, against a bar of 3.5% and 19% for predicting no change", "least_change_taken_as_resolved": "7%"}, "dielectric constant κ": {"bar": "missed, with an error in a change of 37% (45% among films), against a bar of 15% and 90% for predicting no change", "least_change_taken_as_resolved": "57%"}, "Tauc gap": {"bar": "missed, with an error in a change of 23%, against a bar of 9% and 39% for predicting no change", "least_change_taken_as_resolved": "26%"}, "mean bond length": {"bar": "missed, with an error in a change of 2.7% among films, against a bar of 2% and 22% for predicting no change", "least_change_taken_as_resolved": "4%"}, "mean coordination number": {"bar": "missed, with an error in a change of 13% (15% among films), against a bar of 10% and 69% for predicting no change", "least_change_taken_as_resolved": "17%"}}}, "atoms_in_the_cell": {"Al": 7, "Ba": 11, "Hf": 17, "O": 63, "Ta": 3}, "density_g_per_cm3": 7.117, "youngs_modulus_gpa": 89.82, "mean_coordination": 6.158, "mean_bond_length_angstrom": 2.275, "formation_energy_ev_per_atom": -3.477, "static_dielectric_constant": 15.254, "refractive_index": 1.935, "tauc_gap_ev": 5.363, "bulk_modulus_gpa": 72.918, "shear_modulus_gpa": 34.688, "electronic_dielectric_constant": 3.645, "hse06_gap_between_levels_at_gamma_ev": 4.845, "failures": [], "structure_from_the_learned_potential": {"cubic_cell_side_angstrom": 11.422, "positions_angstrom": {"Al": [[7.363, 6.51, 7.239], [0.575, 4.546, 10.746], [8.642, 2.552, 0.638], [2.291, 2.763, 10.601], [4.601, 1.295, 8.979], [9.638, 6.737, 6.161], [4.03, 1.953, 3.375]], "Ba": [[10.453, 10.919, 11.24], [0.524, 10.166, 3.436], [0.477, 7.866, 8.869], [4.1, 5.412, 9.858], [6.097, 7.442, 1.156], [3.108, 10.998, 0.484], [6.836, 4.884, 3.999], [4.696, 9.187, 9.022], [8.673, 0.978, 3.812], [10.09, 6.62, 1.233], [9.212, 10.871, 7.205]], "Hf": [[2.095, 7.527, 0.729], [2.816, 9.816, 6.253], [6.154, 8.725, 5.679], [0.996, 4.483, 7.406], [4.011, 6.14, 6.437], [1.617, 0.518, 8.083], [2.5, 4.615, 2.122], [9.057, 4.913, 9.349], [1.684, 2.046, 5.173], [5.514, 3.303, 0.862], [6.312, 3.503, 7.967], [0.39, 2.136, 2.095], [5.317, 0.652, 6.071], [6.519, 11.325, 11.392], [5.268, 10.506, 3.269], [0.045, 5.348, 4.344], [3.121, 7.525, 3.607]], "O": [[3.597, 5.803, 4.594], [2.354, 6.012, 7.631], [1.432, 2.396, 7.212], [5.356, 1.283, 0.737], [5.138, 2.932, 9.638], [4.719, 4.495, 7.241], [9.677, 9.11, 2.246], [9.894, 1.929, 1.709], [1.352, 6.451, 3.095], [2.8, 1.345, 9.707], [4.715, 3.484, 2.717], [4.425, 10.415, 5.199], [1.327, 4.111, 5.395], [10.463, 4.123, 7.804], [2.345, 2.681, 3.096], [1.735, 4.037, 9.448], [3.823, 0.266, 7.552], [6.534, 10.48, 6.613], [9.178, 6.931, 8.039], [3.306, 3.517, 0.428], [1.511, 5.54, 0.459], [7.355, 3.118, 1.69], [5.245, 11.38, 9.912], [8.422, 6.745, 10.658], [7.871, 7.103, 2.918], [10.902, 5.631, 10.004], [9.133, 3.847, 10.993], [9.646, 9.278, 9.316], [0.438, 8.333, 0.099], [5.952, 1.529, 7.743], [0.929, 0.388, 1.339], [7.014, 5.391, 8.624], [1.577, 0.047, 5.977], [2.016, 8.586, 4.965], [0.734, 2.915, 0.057], [7.212, 3.146, 5.987], [8.419, 5.425, 6.23], [2.644, 8.882, 2.118], [0.205, 1.394, 3.972], [8.18, 0.967, 11.318], [5.742, 10.093, 1.377], [11.362, 0.187, 8.897], [5.996, 0.828, 4.098], [0.419, 4.222, 2.584], [6.831, 8.062, 8.105], [9.772, 10.0, 4.794], [11.337, 6.098, 6.363], [4.218, 8.264, 6.685], [5.782, 5.118, 0.228], [3.301, 7.883, 10.694], [3.738, 0.294, 2.799], [4.976, 8.392, 3.821], [9.941, 4.03, 4.768], [3.62, 6.326, 1.898], [3.739, 1.86, 5.151], [8.181, 7.993, 5.828], [7.15, 9.672, 3.996], [6.006, 6.609, 6.051], [9.575, 1.658, 6.141], [2.058, 9.819, 8.104], [8.307, 3.238, 8.335], [7.127, 9.348, 10.56], [10.128, 7.028, 4.367]], "Ta": [[8.816, 8.582, 3.83], [9.101, 3.407, 6.438], [8.187, 8.175, 9.492]]}}, "structure_relaxed_by_dft": {"cubic_cell_side_angstrom": 11.361, "positions_angstrom": {"Al": [[7.311, 6.533, 7.153], [0.318, 4.279, 10.594], [8.882, 2.524, 0.322], [2.392, 2.723, 10.605], [4.632, 1.26, 8.993], [9.572, 6.723, 6.099], [4.109, 2.013, 3.312]], "Ba": [[10.412, 10.666, 11.316], [0.54, 10.119, 3.615], [0.499, 7.888, 8.797], [3.819, 5.485, 9.894], [5.982, 7.454, 1.253], [3.106, 10.892, 0.534], [6.51, 4.957, 4.043], [4.65, 9.059, 9.143], [8.649, 0.721, 3.62], [9.813, 6.19, 1.384], [9.177, 10.931, 7.332]], "Hf": [[1.762, 7.458, 0.764], [2.883, 9.825, 6.284], [6.12, 8.766, 5.759], [0.914, 4.495, 7.512], [3.915, 6.203, 6.454], [1.669, 0.554, 8.104], [2.256, 4.571, 1.944], [9.147, 4.913, 9.052], [1.772, 2.104, 5.197], [5.607, 3.379, 0.649], [6.221, 3.594, 8.032], [0.408, 2.032, 2.141], [5.4, 0.757, 6.069], [6.6, 11.262, 11.333], [5.253, 10.475, 3.285], [0.007, 5.267, 4.361], [3.047, 7.458, 3.551]], "O": [[3.635, 5.803, 4.582], [2.269, 6.056, 7.632], [1.466, 2.408, 7.208], [5.552, 1.312, 0.762], [5.14, 2.926, 9.744], [4.61, 4.625, 7.397], [9.461, 9.394, 2.337], [9.883, 1.837, 1.598], [1.241, 6.375, 3.072], [2.882, 1.278, 9.737], [5.011, 3.36, 2.615], [4.521, 10.391, 5.245], [1.302, 4.122, 5.419], [10.321, 3.897, 7.475], [2.408, 2.743, 3.031], [1.705, 3.836, 9.428], [3.872, 0.29, 7.524], [6.593, 10.512, 6.649], [9.156, 6.868, 7.95], [3.381, 3.588, 0.414], [1.184, 5.452, 0.355], [7.585, 3.43, 1.012], [5.298, 11.268, 9.891], [8.65, 6.517, 10.507], [7.832, 7.069, 2.898], [11.17, 5.418, 9.269], [9.865, 3.8, 10.754], [9.558, 9.195, 9.273], [0.032, 8.128, 0.226], [5.935, 1.601, 7.796], [0.924, 0.241, 1.47], [7.046, 5.445, 8.574], [1.645, 0.086, 5.976], [2.102, 8.516, 5.02], [0.934, 2.821, 0.24], [6.911, 3.242, 6.026], [8.338, 5.403, 6.167], [2.437, 8.815, 2.106], [0.262, 1.417, 4.052], [8.28, 0.949, 11.02], [5.721, 10.068, 1.384], [0.002, 0.195, 8.942], [6.066, 0.825, 4.082], [0.284, 4.139, 2.589], [6.818, 8.074, 8.075], [9.742, 9.834, 4.968], [11.229, 6.07, 6.336], [4.235, 8.287, 6.79], [5.663, 5.283, 0.145], [2.851, 7.924, 10.589], [3.747, 0.338, 2.808], [4.867, 8.375, 3.759], [9.744, 3.993, 4.617], [3.4, 6.27, 1.784], [3.825, 1.932, 5.106], [8.089, 7.912, 5.826], [7.09, 9.61, 4.042], [5.913, 6.621, 6.045], [9.142, 1.582, 5.9], [2.123, 9.819, 8.126], [8.222, 3.231, 8.322], [7.124, 9.137, 10.631], [10.063, 7.003, 4.321]], "Ta": [[8.759, 8.553, 3.852], [8.883, 3.374, 6.244], [8.169, 8.03, 9.477]]}}, "run_times": ["melt and quench on the learned potential PET-MAD-S 1.6 (with VASP's single points, to correct its pressure), 6 runs (100 to 101 atoms): 5,413 to 7,638 s each on 4 vCPUs (AMD EPYC, Intel Xeon).", "r²SCAN+rVV10 relaxation in VASP, 6 runs (100 to 101 atoms): 484 to 3,318 s each on 16 vCPUs (AMD EPYC, Intel Xeon).", "r²SCAN response to a field in VASP, 4 runs (100 to 101 atoms): 1,097 to 3,148 s each on 16 vCPUs (AMD EPYC, Intel Xeon).", "r²SCAN+rVV10 force constants in VASP, 4 runs (100 to 101 atoms): 679 to 946 s each on 16 vCPUs (AMD EPYC).", "r²SCAN+rVV10 elastic constants in VASP, 6 runs (100 to 101 atoms): 629 to 2,509 s each on 16 vCPUs (AMD EPYC).", "HSE06 levels in VASP, 4 runs (100 to 101 atoms): 142 to 418 s each on 16 vCPUs (AMD EPYC, Intel Xeon).", "r²SCAN optical spectrum in VASP, 4 runs (100 to 101 atoms): 549 to 1,081 s each on 16 vCPUs (AMD EPYC, Intel Xeon)."]}